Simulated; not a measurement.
{"formula": "Mg14MnBi", "space_group": "P-6m2", "property": "Bader charges", "method": {"name": "r²SCAN, with Bader's analysis of the density", "program": "our DFT code", "known_error": "In our tests on over 100 crystals, our DFT code's and VASP's mean charges of an element differed by 0.01 e in the median, and by about 0.3 e at most, in perchlorates, where our DFT code's match a calculation with all the electrons."}, "notes": ["A Bader charge is not an oxidation state: in a salt it's usually smaller, and in an alloy it also counts how the atoms share the space.", "Our own script averages the atoms' charges, and gives any maximum of the density on a bond between two like atoms of a non-metal or metalloid to those atoms.", "Electrons between the atoms, as in an electride, count as an atom's unless the density has a maximum there.", "The values leave out spin–orbit coupling.", "The remaining notes are on the crystal's structure and ground state.", "r²SCAN can give a metal moments that are too large, or that the real one lacks, and can choose the wrong order."], "caution": "Some of these results are doubtful; see the notes after them.", "values": {"mean_charges_e": {"Mg": null, "Mn": -3.66, "Bi": -2.55}, "mean_basin_volumes_Å3": {"Mg": 14.6, "Mn": 56.1, "Bi": 51.7}, "electrons_outside_the_atoms_per_formula_unit": null}, "structure": {"cell": {"a": 6.343, "c": 10.293}, "sites": [["Mg", "2g", 0, 0, 0.2491], ["Mg", "3j", 0.8336, 0.1664, 0], ["Mg", "3k", 0.8335, 0.1665, 0.5], ["Mg", "6n", 0.4995, 0.5005, 0.2406], ["Mn", "1c", "1/3", "2/3", 0], ["Bi", "1d", "1/3", "2/3", 0.5]], "relaxed_in": "r²SCAN", "starting_structure": "a calculated one from the Alexandria database"}, "ground_state": {"method": "r²SCAN", "program": "our DFT code", "energy_above_hull_meV_per_atom": 57, "magnetic_order": "antiferromagnetic"}, "notes_on_the_results": {"notes": ["The density has maxima away from the nuclei, whose 4.63 electrons per formula unit belong to no atom.", "Some are so faint that a small change of the density could remove them. Mg has +0.77 e with them and about +0.44 without, so its charge is not settled.", "The basins leave out 13% of the cell, where the density is under 0.001 electrons per bohr³ or belongs to no atom."]}, "run_times": {"this_property": ["Our DFT code, r²SCAN single point with Bader charges (32 atoms, 484 k-points, spin-polarised): 3.5 min on 16 vCPUs (Intel Xeon)."]}}